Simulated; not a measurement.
{"formula": "Rb3Nd2SmO6", "space_group": "C2/m", "property": "relaxed structure and formation energy", "method": {"name": "r²SCAN", "program": "our DFT code", "known_error": "On compounds of trivalent lanthanides with 4f in the core in our tests, it missed measured volumes by 1.5% and five formation enthalpies by 0.1 eV per atom on average. Its competing phases and elements may have used any of our builds. Put on one zero, their energies agreed within 0.13 meV per atom in nine of ten, but about one magnetic run in fifty ended in another state."}, "notes": ["A learned potential took the relaxation's first steps, and DFT finished it. No distortion of lower symmetry was looked for, except any that an order of spins or orbitals brings, so the crystal may be unstable against one.", "The hull is built from a list of measured and predicted phases of these elements, in the same method. Most of those were relaxed by a learned potential and then loosely by DFT, which in a few left the potential's cell as it was.", "A label such as Rb1 counts that element's sites, in the structure's order.", "The formation energy is relative to bcc Rb, double hcp Nd, rhombohedral Sm and O₂ molecules.", "Our list of phases has no other structure of this formula, so none was compared.", "Nd and Sm are calculated as trivalent, with their 4f electrons held in the core, so those moments and levels are left out. Their PAW files are pslibrary's, regenerated with an added f projector that was set by agreement with VASP.", "Holding 4f in the core leaves false steps in formation energy from one lanthanide to the next. In our tests against measurement, and relative to La₂O₃, the sesquioxides in plain r²SCAN are bound too weakly by 0.4 eV for each Pr, 0.25 for Nd and 0.1 for Sm, and too strongly by up to 0.1 for Tb to Er and 0.2 for Tm. Gd's and Lu's, with 4f in the valence, are 0.15 and 0.2 too weak on that scale. The steps are smaller in alloys. The energy above the hull mostly cancels these steps. A frozen 4f shell overstates the lanthanides' contraction. In our r²SCAN tests against measured cells, insulators' volumes were typically 2% too large with Pr or Nd and 1 to 2% too small with Dy to Tm, against 0.5% too large with Y, La or Lu. Sm's empty 4f level may really lie below the conduction band, and narrow the gap.", "The gap in r²SCAN is usually too narrow, unless a real 4f level lies inside it."], "structure": {"cell": {"a": 6.278, "b": 10.874, "c": 6.88, "beta": 107.71}, "sites": [["Rb", "2a", 0, 0, 0], ["Rb", "4g", 0, 0.3339, 0], ["Nd", "4h", 0, 0.1667, 0.5], ["Sm", "2d", 0, 0.5, 0.5], ["O", "4i", 0.2314, 0, 0.6816], ["O", "8j", 0.2251, 0.3354, 0.6816]], "relaxed_in": "r²SCAN", "before_relaxation": {"source": "a calculated one from the Alexandria database", "space_group": "C2/m", "cell": {"a": 6.325, "b": 10.956, "c": 6.936, "beta": 107.7}, "sites": [["Rb", "2a", 0, 0, 0], ["Rb", "4g", 0, 0.3338, 0], ["Nd", "4h", 0, 0.1667, 0.5], ["Sm", "2d", 0, 0.5, 0.5], ["O", "4i", 0.2303, 0, 0.6802], ["O", "8j", 0.225, 0.3351, 0.6802]]}}, "values": {"formation_energy_eV_per_atom": -2.812, "energy_above_hull_meV_per_atom": 1, "band_gap_eV": 3.87, "gap_is_direct": false, "least_direct_gap_eV": 3.94, "density_g_per_cm3": 5.87, "volume_Å3_per_atom": 18.64, "magnetic_order_without_4f_moments": "none", "dimensions_of_bonding": 3, "is_polar": false, "nearest_neighbours_Å": {"Sm–O": 2.38, "Nd–O": 2.42, "Rb–O": 2.94}, "neighbours": {"Rb1": "6 O (4 at 2.95 and 2 at 2.97 Å) [RbO₆ octahedron, angles 75 to 105°]", "Rb2": "6 O (2 at 2.94, 2 at 2.95 and 2 at 2.98 Å) [RbO₆ octahedron, angles 75 to 105°]", "Nd": "6 O at 2.42 Å [NdO₆ octahedron, angles 81 to 98°]", "Sm": "6 O at 2.38 Å [SmO₆ octahedron, angles 83 to 97°]", "O1": "1 Sm at 2.38 Å, 2 Nd at 2.42 Å and 3 Rb (2 at 2.94 and 1 at 2.97 Å)", "O2": "1 Sm at 2.38 Å, 2 Nd at 2.42 Å and 3 Rb (2 at 2.95 and 1 at 2.98 Å)"}, "shortest_distances_of_other_pairs_Å": {"Rb–Rb": 3.61, "Nd–Nd": 3.62, "Nd–Sm": 3.62, "Rb–Sm": 3.89, "Rb–Nd": 3.89}, "lowest_mixture_of_other_formulas": [{"formula": "RbNdO2", "space_group": "R-3m", "share_of_atoms": 0.667, "formation_energy_eV_per_atom": -2.788, "structure_is_from": "the Materials Project"}, {"formula": "RbSmO2", "space_group": "R-3m", "share_of_atoms": 0.333, "formation_energy_eV_per_atom": -2.862, "structure_is_from": "the Materials Project"}], "energy_above_that_mixture_meV_per_atom": 1}, "notes_on_the_results": {"notes": ["Through its 6 O, Nd shares edges with 3 Nd and 3 Sm. Through its 6 O, Sm shares edges with 6 Nd. That count leaves out Rb.", "No moments survive from a start with parallel spins.", "The band gap is indirect, from Γ to the zone-boundary point k = (0, 1, 0). The least direct gap lies at the zone-boundary point k = (0.5, 0.5, −0.5). Here k is in the reciprocal axes of the conventional cell."]}, "run_times": {"relaxation_and_ground_state": ["The learned potential PET-OMat, first guess at the structure, which DFT may not use (12 atoms): 11 s on 4 vCPUs (AMD EPYC).", "Our DFT code, r²SCAN single point, 2 runs (12 atoms): 20 s (45 k-points, spin-polarised) and 27 s (180 k-points) on 4 vCPUs (Intel Xeon).", "Our DFT code, r²SCAN relaxation (12 atoms, 45 k-points, 6 steps): 18 s on 4 vCPUs (Intel Xeon).", "Our DFT code, r²SCAN single point with band energies (12 atoms, 45 k-points, bands at 97 k-points): 8 s on 16 vCPUs (Intel Xeon).", "Our DFT code, r²SCAN single point with band energies, 2 runs (12 atoms, 45 k-points): 16 s (bands at 30 k-points) and 23 s (bands at 48 k-points) on 4 vCPUs (Intel Xeon).", "Together these used 9.8 vCPU-minutes."]}}